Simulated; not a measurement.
{"material": "amorphous As₂₂Ge₁₄Se₆₄", "nominal_atomic_percent": {"As": 22.0, "Ge": 14.0, "Se": 64.0}, "how_its_cells_were_made": "A learned potential (a NEP) cooled 6 melts of about 100 atoms (starting temperature 1200 K) at 0.7 K/ps, under 0.3 GPa, and another, PET-MAD, annealed them. VASP, in r²SCAN+rVV10 without spin, then relaxed each glass's atoms and volume at 0 K. The melts were cooled under a load, which was chosen to bring six trial glasses near their measured densities. So fast a quench leaves more disorder than a real glass has, and the composition may really crystallise or unmix.", "cell": "Number 3 of 6. One cell's values scatter about the glass's.", "atoms_in_the_cell": {"As": 22, "Ge": 14, "Se": 64}, "structure": {"method": "A learned potential's quench, last relaxed in r²SCAN+rVV10 by our DFT code.", "cubic_cell_side_angstrom": 14.493, "positions_angstrom": {"As": [[0.92, 11.44, 10.74], [13.36, 9.27, 0.32], [10.16, 12.17, 5.87], [13.92, 2.15, 11.24], [4.89, 13.9, 0.43], [1.68, 9.46, 9.4], [8.72, 0.61, 11.67], [6.01, 8.97, 3.56], [5.24, 11.84, 12.31], [9.38, 9.66, 0.07], [9.93, 13.3, 8.95], [6.56, 12.16, 4.17], [14.36, 2.97, 0.08], [8.75, 6.27, 13.91], [8.52, 6.82, 9.92], [3.31, 7.5, 11.78], [0.22, 6.23, 13.22], [14.47, 3.72, 8.29], [10.15, 5.87, 5.31], [14.22, 8.12, 6.43], [7.03, 1.17, 3.78], [12.12, 5.07, 2.48]], "Ge": [[8.29, 2.8, 14.3], [2.91, 7.67, 4.86], [11.12, 7.5, 8.29], [1.7, 8.62, 1.75], [14.02, 14.15, 4.25], [4.87, 3.55, 8.36], [6.77, 5.65, 7.01], [13.07, 3.23, 4.92], [12.84, 12.09, 2.17], [5.22, 0.24, 6.37], [6.16, 8.42, 13.5], [13.8, 11.89, 7.39], [11.53, 1.44, 13.76], [4.2, 12.27, 9.06]], "Se": [[1.52, 9.4, 3.97], [4.0, 1.36, 8.05], [0.63, 1.61, 9.23], [1.68, 6.77, 6.7], [1.1, 10.24, 7.14], [11.16, 0.42, 11.65], [2.87, 6.21, 9.74], [0.36, 1.89, 4.06], [0.23, 13.89, 6.51], [9.59, 0.95, 0.56], [6.12, 2.88, 0.77], [10.08, 8.69, 10.03], [3.24, 5.97, 3.29], [4.66, 0.75, 4.11], [4.87, 8.69, 5.71], [3.39, 13.21, 13.16], [1.05, 10.37, 0.31], [10.51, 6.76, 3.1], [13.49, 7.35, 8.59], [7.2, 7.37, 0.88], [13.77, 5.39, 4.27], [13.4, 4.34, 10.36], [11.0, 14.13, 6.96], [10.12, 5.4, 8.73], [9.28, 4.58, 1.02], [6.77, 12.75, 13.93], [11.17, 3.07, 3.51], [7.75, 13.62, 2.65], [13.48, 0.72, 0.38], [10.41, 11.63, 13.51], [12.6, 12.13, 14.2], [4.53, 12.48, 6.72], [4.23, 9.56, 14.05], [12.28, 3.69, 13.47], [5.09, 11.0, 2.65], [8.36, 2.99, 11.95], [4.01, 9.9, 9.38], [8.62, 0.81, 9.26], [4.55, 4.95, 6.48], [7.77, 5.66, 4.86], [12.35, 9.84, 2.56], [2.56, 5.83, 13.32], [0.59, 12.71, 2.68], [10.5, 8.11, 6.1], [11.76, 13.74, 3.55], [7.23, 3.87, 8.54], [12.41, 3.04, 7.16], [5.63, 6.82, 11.84], [7.13, 7.71, 8.12], [12.19, 10.72, 6.16], [3.51, 4.01, 10.25], [7.98, 9.7, 12.56], [8.64, 11.7, 7.69], [2.11, 13.24, 9.7], [1.31, 2.55, 12.71], [5.99, 13.11, 10.33], [7.53, 0.65, 6.11], [14.29, 8.11, 12.04], [3.86, 7.67, 1.57], [13.28, 11.84, 9.73], [7.98, 10.22, 4.35], [10.74, 7.7, 13.98], [4.86, 1.54, 13.8], [14.33, 7.16, 1.3]]}}, "density": {"method": "The volume that VASP's r²SCAN+rVV10 gave after the learned potential's quench.", "known_error": "It was about 4% under the measured density in 32 chalcogenide glasses and films.", "g_per_cm3": 4.21}, "thermal_conductivity": {"method": "Calculated by the harmonic theory of Allen and Feldman, in r²SCAN+rVV10 without spin, by our plane-wave PAW DFT code. That relaxed the cell's atoms again at its volume, to 0.003 eV/Å, and found its force constants by perturbation theory, at 300 eV and Γ. They were interpolated to 4×4×4 wavevectors, with the long-ranged forces of the Born charges. A mode's diffusivity sums its couplings to the others by the heat flux, and we gave that sum's delta function a Gaussian's standard deviation of 0.4 meV, which is four spacings of the lower half of the modes. The modes have Bose–Einstein statistics, and the structure is frozen at every temperature. Anharmonicity, the long free paths of sound waves, any electrons' heat and a film's interfaces are left out.", "known_error": "It usually reads low, and it failed its check on changes. For about 35 chalcogenide glasses and films at room temperature, it gave a median of about 0.75 of the measured value, and 0.6 to 1.15 for eight in ten. Most bulk selenides read about 0.7, as did Ge₂Sb₂Te₅, the best-measured film, while one laboratory's films and two Te-rich glasses mostly read high. It followed the changes among bulk Ge–Ga–Se glasses, but among like tellurides it did worse than assuming none. Other temperatures are unchecked, and many such glasses soften or crystallise below 600 K.", "cautions": ["Some of these results are doubtful; see the notes after them."], "at_300_k_w_per_m_k": 0.129, "along_x_y_and_z_at_300_k_w_per_m_k": [0.129, 0.128, 0.13], "by_temperature_w_per_m_k": {"100 K": 0.115, "150 K": 0.123, "200 K": 0.126, "250 K": 0.128, "300 K": 0.129, "400 K": 0.13, "500 K": 0.13, "600 K": 0.131}, "notes_on_the_results": {"cautions": ["In this cell, some interpolated modes away from Γ are imaginary, and are left out."]}}, "dielectric_response": {"method": "Perturbation theory in r²SCAN+rVV10 by our DFT code, on one shifted k-point, with the ions' part from the harmonic modes at Γ. One soft mode can dominate that part in a cell.", "known_error": "These weren't checked against measurements, and defect levels in a quenched cell's gap can inflate them. In 99 chalcogenide cells the electronic constant was a median 6% above that of a method in VASP, and the static one 9%.", "electronic_dielectric_constant": 7.01, "static_dielectric_constant": 9.93, "mean_born_charges_e": {"As": 1.74, "Ge": 2.45, "Se": -1.14}}, "run_times": ["r²SCAN+rVV10 relaxation, perturbation theory with a field and Allen–Feldman sums in our DFT code (100 atoms): 1,361 s on 16 vCPUs (AMD EPYC)."]}